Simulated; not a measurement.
{"formula": "CaNpF6", "space_group": "Fm-3m", "property": "Bader charges", "method": {"name": "r²SCAN+U (U = 1 eV on Np), with Bader's analysis of the density", "program": "our DFT code", "known_error": "In our tests on over 100 crystals, our DFT code's and VASP's mean charges of an element differed by 0.01 e in the median, and by about 0.3 e at most, in perchlorates, where our DFT code's match a calculation with all the electrons."}, "notes": ["A Bader charge is not an oxidation state: in a salt it's usually smaller, and in an alloy it also counts how the atoms share the space.", "Our own script averages the atoms' charges, and gives any maximum of the density on a bond between two like atoms of a non-metal or metalloid to those atoms.", "The values leave out spin–orbit coupling.", "The remaining notes are on the crystal's structure and ground state.", "The ground state's moments on neptunium are the spins alone, without the orbital moments that spin–orbit coupling brings. The real moments on neptunium, and their order, may be quite different, or they may vanish.", "With spin–orbit coupling a gap in r²SCAN+U is usually too narrow, so it needn't be nearer the real one than the gap without.", "r²SCAN+U can choose the wrong magnetic order, or give one to a crystal that really has none."], "caution": "The crystal's structure or ground state is in some doubt; see the notes after the results.", "structure": {"cell": {"a": 8.85}, "sites": [["Ca", "4a", 0, 0, 0], ["Np", "4b", 0.5, 0.5, 0.5], ["F", "24e", 0.2544, 0, 0]], "relaxed_in": "r²SCAN+U (U = 1 eV on Np)", "starting_structure": "a calculated one from the Open Quantum Materials Database"}, "values": {"mean_charges_e": {"Ca": 1.72, "Np": 2.84, "F": -0.76}, "mean_basin_volumes_Å3": {"Ca": 12.0, "Np": 17.0, "F": 18.3}}, "ground_state": {"method": "r²SCAN+U", "program": "our DFT code", "energy_above_hull_meV_per_atom": 75, "magnetic_order": "ferromagnetic", "kind_of_order_is_decided_in_this_method": false}, "notes_on_the_results": {"notes": ["The basins leave out 20% of the cell, where the density is under 0.001 electrons per bohr³.", "The remaining notes are on the crystal's structure and ground state.", "The crystal lies 75 meV per atom above another structure of this formula, one from our own calculations in space group Pmn2_1.", "The magnetic order is undecided, since the lowest states are too close to rank with confidence."]}, "run_times": {"this_property": ["Our DFT code, r²SCAN+U single point with Bader charges (8 atoms, 6×6×6 k-mesh, spin-polarised): 23 s on 4 vCPUs (Intel Xeon)."]}}